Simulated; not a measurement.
{"formula": "Zr2TiIn2", "space_group": "C2/m", "property": "altermagnetism and spin splitting", "method": {"name": "r²SCAN", "program": "dft", "known_error": "Its classing of a given order agreed with a second analysis for all 137 antiferromagnets in our tests, so it is as sure as the calculated order and structure."}, "notes": ["The remaining notes are on the crystal's structure and ground state.", "r²SCAN can give a metal moments that are too large, or that the real one lacks, and can choose the wrong order."], "structure": {"cell": {"a": 10.162, "b": 3.815, "c": 7.304, "beta": 130.69}, "sites": [["Zr", "4i", 0.4094, 0, 0.615], ["Ti", "2a", 0, 0, 0], ["In", "4i", 0.215, 0, 0.8122]], "relaxed_in": "r²SCAN", "starting_structure": "a calculated one from the Alexandria database"}, "values": {"is_altermagnet": false, "largest_spin_moment_within_a_sphere_μB": 1.13}, "ground_state": {"method": "r²SCAN", "program": "dft", "energy_above_hull_meV_per_atom": 73, "magnetic_order": "antiferromagnetic"}, "notes_on_the_results": {"notes": ["In the calculated order, spins are opposed in all of the Ti–Ti pairs at 3.82 Å and in half at 5.43 Å. The real crystal's pattern can be another.", "It isn't an altermagnet, since a translation takes one spin's atoms to the other's, which makes the two spins' bands the same at every k-point. None of the orders that were searched is one."]}}